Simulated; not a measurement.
{"formula": "Ag5(PO4)Se", "space_group": "P4/nmm", "property": "point defect", "of": {"defect": "C on O's site"}, "method": {"name": "HSE06 supercell at one k-point, with the atoms held where r²SCAN left them after a search in PBEsol, and corrected for its size", "program": "VASP 6.6.1, with our DFT code for the band gap and the permittivities, and pydefect 0.10.1 for the correction"}, "notes": ["Charges from +2 to −2 were calculated, in a supercell of 66 atoms whose images lie 9.7 Å apart. There, at one mean-value k-point, away from Γ, VASP relaxed 15 defect structures with PBEsol, and then, with r²SCAN, the best at each charge that the defect held. A relaxation stops, often at its first step in the second functional, once it is predicted to gain under 4 meV more in the first or 8 meV in the second, and that gain is counted. One that runs out of steps may have up to 50 meV left. The size correction (after Kumagai and Oba) uses a static permittivity of 10.4 to 15.1 by axis.", "Each charge's spin was chosen at a k-point that splits degenerate levels, and in PBEsol unless another came close there, so a higher one may be the true one. Only the nearest neighbours are listed, so longer bonds may be left out.", "The remaining notes are on the crystal's structure and ground state.", "r²SCAN puts Cu's and Ag's filled d levels too high, so such a compound's gap is typically 0.8 to 1.5 eV too narrow, and can close."], "caution": "Some of these results are doubtful; see the notes after them.", "structure": {"origin_choice": 2, "cell": {"a": 6.872, "c": 7.29}, "sites": [["Ag", "2c", 0.25, 0.25, 0.0308], ["Ag", "8j", 0.032, 0.032, 0.3053], ["P", "2a", 0.75, 0.25, 0], ["O", "8i", 0.25, 0.5656, 0.8775], ["Se", "2c", 0.25, 0.25, 0.5082]], "relaxed_in": "r²SCAN", "starting_structure": "a calculated one from the Materials Project"}, "values": {"host_band_gap_eV": 1.35, "stable_charges": [1, 0, -1], "transition_levels": [{"charges": "+1/0", "above_valence_band_eV": 0.01, "below_conduction_band_eV": 1.34}, {"charges": "0/-1", "above_valence_band_eV": 1.25, "below_conduction_band_eV": 0.1}]}, "ground_state": {"method": "r²SCAN", "program": "our DFT code", "energy_above_hull_meV_per_atom": 0, "magnetic_order": "none"}, "notes_on_the_results": {"notes": ["VASP then ran HSE06 on five of the defect's structures and on the perfect cell, with the atoms held. Those are the states that were stable in r²SCAN or might become so, and the hybrid hasn't tested any other charge. The valence-band top is the perfect cell's highest level, moved by r²SCAN's step from its k-point to the true top, and the gap of 1.4 eV is HSE06's by our DFT code.", "As the Fermi level rises through the gap, the defect's charge goes from +1 to 0, then −1. (+1/0) lies 0.01 eV above the valence-band top and 1.34 eV below the conduction-band bottom. (0/−1) lies 1.25 eV above the valence-band top and 0.10 eV below the conduction-band bottom.", "Counting from the valence-band top, the study from r²SCAN's energies, in the same gap, has (+1/0) at 0.42 eV; (0/−1) at 1.27 eV. Not all of that study's levels are settled.", "At a charge of −1, with one unpaired electron and 55% of the atoms' spin on one C and one Ag, it has 1 P at 1.73 Å and 3 Ag at 2.10 to 2.18 Å, where O had 1 P at 1.55 Å. At a charge of 0, with two unpaired electrons and 40% of the atoms' spin on one C, it has 1 P at 1.74 Å and 3 Ag at 2.17 Å, where O had 1 P at 1.55 Å and 2 Ag at 2.36 Å. At a charge of +1, with one unpaired electron and 42% of the atoms' spin on one C, it has 1 P at 1.76 Å and 3 Ag at 2.14 to 2.17 Å, where O had 1 P at 1.55 Å and 1 Ag at 2.36 Å.", "At a charge of +2, HSE06 leaves a force of 0.9 eV/Å, net of any in the perfect cell, on an atom of a localised state that misses being stable by 0.32 eV, so that state might gain up to some tenths of an eV by relaxing.", "The level (+1/0) lies so near the valence-band top that the charge +1 may not be stable. The level (0/−1) lies so near the conduction-band bottom that the charge −1 may not be stable."], "on_the_method": {"known_error": "Only two deep acceptors' levels were checked, which were 0.06 and 0.13 eV deeper than measured."}}, "run_times": {"this_property": ["Our DFT code, r²SCAN single point (22 atoms, 36 k-points): 24 s on 4 vCPUs (Intel Xeon).", "Our DFT code, HSE06 single point with band energies (22 atoms, 54 k-points, bands at 1 k-point): 3.4 min on 16 vCPUs (Intel Xeon).", "Our DFT code, r²SCAN single point with band energies (22 atoms, 54 k-points, bands at 4 k-points): 37 s on 4 vCPUs (Intel Xeon).", "Our DFT code, r²SCAN DFPT Γ-point phonons, permittivity and Born charges with their ground state (22 atoms, 5×5×5 k-mesh, 8×8×8 k-mesh for the density and further k-points of its own for the field's response): 18 s on one H100 GPU.", "pydefect, finite-size charge corrections, 19 runs: 2 to 4 s each on 4 vCPUs, summing to 46 s.", "Its runs, timed or not, include those on the perfect crystal, and the semilocal search for the defect's structures."]}}